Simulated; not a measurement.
{"formula": "Ba2InSbO6", "space_group": "Fm-3m", "property": "lattice thermal conductivity", "of": {"temperature_K": 300}, "method": {"name": "the phonons' Boltzmann equation with three-phonon, four-phonon and isotope scattering, and wave-like tunnelling between branches, on forces from r²SCAN", "program": "The DFT code, phono3py 4.13 and FourPhonon 1.3, with our own scripts for the force constants", "known_error": "In our test of r²SCAN near 300 K on 44 crystals that are bonded in three dimensions, it lay typically 13% above single crystals' measured values and 50% above polycrystals', and one in ten was off by a factor of 2."}, "notes": ["The crystal is taken as perfectly ordered, and any mixing of its elements on one kind of site, as in a solid solution, would usually lower the conductivity, and greatly if their masses differ widely.", "The conductivity is a mean over directions, for the perfect lattice as it is at 0 K, whether or not that survives to this temperature.", "The force constants were fitted to the forces in 52 randomly displaced supercells, with Born charges found by perturbation theory with r²SCAN.", "The strongest bonds set the cubic forces' share, which says little of a loosely held atom.", "The carriers' medians are weighted by the heat that each mode carries, and that of the free path needn't be the product of the other two. These medians follow whichever modes still carry the heat, so more scattering can raise them.", "Branches are counted from the lowest at each wavevector.", "The phonons' mesh has 729 wavevectors, and a listed mode's share of the heat is that of all its equivalent wavevectors together. The modes nearest Γ also stand for the longer waves that the mesh misses, so their shares, and those of the lowest frequencies, depend on the mesh. The four-phonon rates are sampled at random, so the lifetime and share of a mode that is scattered mostly that way can be far off.", "Tunnelling between branches is in the conductivity, and is left out of the shares of the heat and of the medians.", "The grains' walls are taken to scatter every phonon.", "Wavevectors q are in the reciprocal axes of the conventional cell.", "The values leave out spin–orbit coupling.", "The remaining notes are on the crystal's structure and ground state.", "The gap of an oxide of Zn, Cd, In or tetravalent Sn in r²SCAN is often half the real one."], "structure": {"cell": {"a": 8.291}, "sites": [["Ba", "8c", 0.25, 0.25, 0.25], ["In", "4a", 0, 0, 0], ["Sb", "4b", 0.5, 0.5, 0.5], ["O", "24e", 0.26, 0, 0]], "relaxed_in": "r²SCAN", "starting_structure": "a calculated one from the Materials Cloud three-dimensional crystals database, as copied in the data set Massive Atomic Diversity"}, "values": {"conductivity_W_per_m_K": 5.2, "isotopically_pure_conductivity_W_per_m_K": 5.2, "conductivity_in_100_nm_grains_W_per_m_K": 4.1, "frequency_below_which_heat_is_carried_in_100_nm_grains_cm-1": {"50%": 109, "90%": 321}, "percent_of_heat_by_the_lowest_three_branches_in_100_nm_grains": 42, "lattice_thermal_diffusivity_mm2_per_s": 2.2, "isochoric_heat_capacity_MJ_per_m3_K": 2.4, "heat_carriers": {"median_free_path_nm": 9.7, "median_speed_km_per_s": 3.0, "median_lifetime_ps": 4.7, "percent_of_heat_capacity_that_carries_half_the_heat": 3.0}, "frequency_below_which_heat_is_carried_cm-1": {"50%": 84, "90%": 236}, "percent_of_heat_by_frequency_cm-1": {"0 to 100": 56, "100 to 200": 31, "200 to 300": 4, "300 to 400": 2, "400 to 500": 0, "500 to 600": 5, "over 600": 1}, "percent_of_heat_by_branch": {"1": 16, "2": 17, "3": 19, "4": 4, "5": 2, "6": 2, "7 to 30": 41}, "modes_that_carry_the_most_heat": [{"branch": 3, "at": "q = (1/9, 1/9, 1/9)", "equivalent_wavevectors": 8, "frequency_cm-1": 47, "speed_km_per_s": 5.9, "lifetime_ps": 21, "percent_of_heat": 8.9}, {"branch": 3, "at": "q = (2/9, 0, 0)", "equivalent_wavevectors": 6, "frequency_cm-1": 53, "speed_km_per_s": 5.6, "lifetime_ps": 22, "percent_of_heat": 5.7}, {"branch": 3, "at": "q = (2/9, 2/9, 0)", "equivalent_wavevectors": 12, "frequency_cm-1": 74, "speed_km_per_s": 5.2, "lifetime_ps": 7.9, "percent_of_heat": 3.0}, {"branch": 1, "at": "q = (1/9, 1/9, 1/9)", "equivalent_wavevectors": 8, "frequency_cm-1": 27, "speed_km_per_s": 3.4, "lifetime_ps": 20, "percent_of_heat": 2.7}, {"branch": 2, "at": "q = (1/9, 1/9, 1/9)", "equivalent_wavevectors": 8, "frequency_cm-1": 27, "speed_km_per_s": 3.4, "lifetime_ps": 20, "percent_of_heat": 2.7}, {"branch": 1, "at": "q = (1/3, 1/9, 1/9)", "equivalent_wavevectors": 24, "frequency_cm-1": 50, "speed_km_per_s": 3.0, "lifetime_ps": 10, "percent_of_heat": 2.3}, {"branch": 2, "at": "q = (2/9, 0, 0)", "equivalent_wavevectors": 6, "frequency_cm-1": 31, "speed_km_per_s": 3.4, "lifetime_ps": 23, "percent_of_heat": 2.3}, {"branch": 1, "at": "q = (2/9, 0, 0)", "equivalent_wavevectors": 6, "frequency_cm-1": 31, "speed_km_per_s": 3.4, "lifetime_ps": 23, "percent_of_heat": 2.3}], "heat_capacity_weighted_anharmonic_linewidth_percent_of_frequency": 2.7, "cubic_forces_at_classical_thermal_displacements_percent_of_harmonic": 16, "four_phonon_percent_of_heat_carrying_phonons_scattering": 19, "tunnelling_percent_of_conductivity": 7}, "ground_state": {"method": "r²SCAN", "program": "dft", "energy_above_hull_meV_per_atom": 0, "magnetic_order": "none"}, "notes_on_the_results": {"notes": ["The conductivity would be 34% higher without four-phonon scattering, and 3% lower in the relaxation-time approximation.", "Our own correction for the longest sound waves, which phono3py's mesh samples poorly, gives 11% of the conductivity.", "Tunnelling isn't calculated again for the mean values without four-phonon scattering, with one isotope of each element and in grains, but is held at 0.37 W/(m K).", "By the fitted force constants, the lowest optical mode at Γ is 53 cm⁻¹, with 100% of its kinetic energy on O; and the lowest mode of the waves that double the cell, at X, is 90 cm⁻¹, moving the atoms mostly along the wavevector, with 100% of its kinetic energy on Ba.", "A separate calculation of its harmonic spectrum, by frozen waves, found no imaginary mode at its own wavevectors."]}, "run_times": {"this_property": ["Drawing of randomly displaced supercells: 1 s on 4 vCPUs (AMD EPYC).", "r²SCAN single point, 30 runs: from 8 s (50 atoms, 9 k-points) to 15 s (30 atoms, 36 k-points) on 16 vCPUs (AMD EPYC), summing to 5.2 min.", "r²SCAN single point, 26 runs: from 11 s (30 atoms, 12 k-points) to 21 s (40 atoms, 12 k-points) on 4 vCPUs (AMD EPYC), summing to 7.7 min.", "r²SCAN DFPT permittivity and Born charges with their ground state (10 atoms, 5×5×5 k-mesh, further k-points of its own for the field's response): 22 s on 4 vCPUs (AMD EPYC 9R45).", "phono3py and FourPhonon, phonon Boltzmann transport with three-phonon scattering and randomly sampled four-phonon processes, after a fit of force constants to given forces (10 atoms, 729 three-phonon q-points): 54 s on 16 vCPUs (AMD EPYC).", "Together these used 2.2 vCPU-hours."]}}